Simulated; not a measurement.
{"material": "amorphous Nb₄₈Hf₂₆Y₂₀Zr₆ oxide", "nominal_atomic_percent": {"Hf": 8.28, "Nb": 15.29, "O": 68.15, "Y": 6.37, "Zr": 1.91}, "how_its_cells_were_made": "The learned potential PET-MAD-S 1.6 cooled 6 melts of about 102 atoms (starting temperature 3600 to 4500 K) at 79 to 99 K/ps, with its pressure corrected to DFT's, to 45% of their starting temperature, and then to 300 K in a few ps. VASP, in r²SCAN+rVV10 without spin, then relaxed each glass's atoms and volume at 0 K. Springs kept the hot anions from pairing. So fast a quench leaves more disorder than a real glass has, and the composition may really crystallise or unmix.", "cell": "Number 3 of 6. One cell's values scatter about the glass's.", "atoms_in_the_cell": {"Hf": 9, "Nb": 16, "O": 71, "Y": 6, "Zr": 2}, "structure": {"method": "A learned potential's quench, last relaxed in r²SCAN+rVV10 by our DFT code.", "cubic_cell_side_angstrom": 11.293, "positions_angstrom": {"Hf": [[8.05, 9.04, 11.25], [10.02, 6.25, 3.13], [7.31, 3.04, 11.15], [5.56, 2.81, 5.27], [2.39, 8.48, 10.61], [0.25, 1.47, 7.66], [1.0, 5.73, 9.31], [2.3, 2.94, 4.96], [0.04, 2.68, 2.97]], "Nb": [[6.82, 4.72, 2.32], [6.18, 10.9, 3.4], [8.43, 2.35, 7.68], [10.92, 8.92, 1.8], [3.69, 2.9, 1.78], [9.11, 0.63, 5.23], [10.58, 4.39, 6.11], [8.03, 10.51, 8.24], [4.18, 8.83, 5.42], [4.22, 5.36, 7.18], [2.41, 0.42, 10.24], [5.34, 2.28, 8.77], [5.84, 8.35, 8.76], [7.41, 5.69, 7.1], [0.93, 9.12, 7.57], [8.73, 6.08, 10.48]], "O": [[10.75, 4.51, 2.32], [9.67, 1.8, 3.69], [7.67, 2.05, 5.95], [7.57, 8.72, 7.77], [6.06, 4.4, 6.64], [8.16, 10.99, 3.72], [4.63, 10.39, 2.38], [3.23, 10.32, 11.24], [7.68, 6.84, 5.76], [6.52, 9.17, 1.22], [5.86, 1.69, 10.58], [7.96, 3.23, 1.78], [4.98, 9.05, 7.24], [9.07, 10.02, 9.68], [1.29, 1.41, 4.09], [8.78, 1.65, 11.0], [3.58, 10.5, 5.16], [6.86, 5.07, 0.02], [0.29, 7.04, 2.1], [3.15, 1.53, 0.59], [4.29, 7.91, 9.71], [1.7, 2.41, 6.78], [7.11, 0.92, 8.33], [8.46, 6.07, 8.59], [9.77, 8.25, 3.45], [6.44, 9.99, 9.76], [0.69, 4.19, 10.67], [0.59, 3.96, 4.74], [7.15, 7.49, 10.23], [6.7, 0.56, 1.77], [9.43, 10.05, 1.2], [6.41, 4.13, 4.0], [1.37, 7.74, 8.84], [9.1, 7.44, 0.58], [0.16, 5.04, 7.53], [5.79, 0.92, 4.53], [5.81, 6.41, 8.11], [0.77, 1.37, 9.71], [10.11, 2.74, 8.67], [3.58, 7.98, 3.84], [2.73, 5.38, 8.22], [0.89, 11.02, 7.01], [2.19, 6.42, 10.82], [3.75, 1.02, 9.2], [5.89, 9.09, 4.31], [4.7, 3.96, 9.06], [10.14, 5.9, 5.09], [10.45, 10.72, 5.09], [4.04, 6.84, 6.18], [1.96, 3.52, 2.62], [4.01, 2.56, 3.75], [8.72, 4.23, 6.75], [11.0, 1.81, 1.23], [0.67, 10.0, 2.78], [4.96, 1.92, 7.0], [0.67, 8.9, 0.24], [10.51, 6.37, 10.04], [7.26, 3.28, 8.91], [8.16, 5.93, 2.68], [1.82, 10.14, 9.25], [7.99, 10.53, 6.17], [10.27, 2.34, 6.17], [5.49, 3.25, 1.46], [9.16, 4.22, 10.82], [3.73, 7.88, 0.88], [1.98, 8.73, 6.12], [3.4, 4.52, 0.83], [10.53, 8.69, 7.06], [3.79, 4.06, 5.78], [5.5, 6.2, 1.98], [9.47, 0.56, 7.53]], "Y": [[4.7, 6.0, 11.12], [8.94, 8.67, 5.49], [1.41, 10.64, 4.71], [8.89, 0.87, 1.82], [1.35, 5.28, 1.24], [5.31, 11.02, 0.3]], "Zr": [[4.93, 8.17, 2.37], [10.58, 2.7, 10.7]]}}, "density": {"method": "The volume that VASP's r²SCAN+rVV10 gave after the learned potential's quench.", "known_error": "It was 4% from the measured density (root mean square) in 45 oxide glasses and dense films.", "g_per_cm3": 5.7}, "thermal_conductivity": {"method": "Calculated by the harmonic theory of Allen and Feldman, in r²SCAN+rVV10 without spin, by our plane-wave PAW DFT code. That relaxed the cell's atoms again at its volume, to 0.003 eV/Å, and found its force constants by perturbation theory, at 500 eV and Γ. They were interpolated to 4×4×4 wavevectors, with the long-ranged forces of the Born charges. A mode's diffusivity sums its couplings to the others by the heat flux, and we gave that sum's delta function a Gaussian's standard deviation of 1 meV, which is four spacings of the lower half of the modes. The modes have Bose–Einstein statistics, and the structure is frozen at every temperature. Anharmonicity, the long free paths of sound waves, any electrons' heat and a film's interfaces are left out.", "known_error": "It usually reads low, and it failed its check on films. For about 55 bulk oxide glasses at room temperature, it gave a median 0.8 of the measured value, and 0.65 to 1.1 for eight in ten. About a quarter of those were measured as diffusivities, which we multiplied by our own heat capacities. For 19 oxide and nitride films the median was 0.8 too, but that range was 0.5 to 1.6, and it predicted the changes between one laboratory's films no better than assuming none. In–Zn and In–Ga–Zn oxides read 0.45 to 0.75, and no oxide of Hf or Zr could be checked. Other temperatures are nearly unchecked, and the cold values can be much lower still, as Si₃N₄'s was at 100 K.", "at_300_k_w_per_m_k": 0.785, "along_x_y_and_z_at_300_k_w_per_m_k": [0.762, 0.808, 0.785], "by_temperature_w_per_m_k": {"100 K": 0.4, "150 K": 0.547, "200 K": 0.653, "250 K": 0.729, "300 K": 0.785, "400 K": 0.856, "500 K": 0.897, "600 K": 0.921}}, "dielectric_response": {"method": "Perturbation theory in r²SCAN+rVV10 by our DFT code, on a shifted 2×2×2 mesh, with the ions' part from the harmonic modes at Γ. One soft mode can dominate that part in a cell.", "known_error": "These weren't themselves checked against measurements. In 356 oxide cells both constants were a median 2% above those of a method in VASP, whose static constant erred by about 25% against measured oxides. That one was 1.6 to 1.8 times too high for five of nine films with much La or Zr, and only 0.4 to 0.6 of the four highest measured constants, those of Nb₂O₅, SrTa₂O₆, LaLuO₃ and a bismuth borate.", "electronic_dielectric_constant": 4.32, "static_dielectric_constant": 20.5, "mean_born_charges_e": {"Hf": 5.33, "Nb": 5.75, "O": -2.47, "Y": 4.07, "Zr": 5.38}}, "run_times": ["r²SCAN+rVV10 relaxation, perturbation theory with a field and Allen–Feldman sums in our DFT code (104 atoms): 731 s on 16 vCPUs (AMD EPYC)."]}